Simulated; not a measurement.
{"formula": "VSbF2", "space_group": "C2/m", "property": "orbital make-up of the electronic states", "method": {"name": "r²SCAN+U+rVV10 (U = 1 eV on V), with Löwdin's projections of the states", "program": "our DFT code", "known_error": "In our tests on eleven compounds of Cr to Ni, VASP's U, which acts on other orbitals than our DFT code's, gave the d states 1 to 9 points more of the valence edge, in one made the lowest empty state another band's, and moved the d states' centre up by up to 0.4 eV and the anion's p down by up to 0.6 in the five where those were compared, while another choice of orbitals often changes a share by 10 to 60% of itself."}, "notes": ["Our DFT code projects the states on free atoms' orbitals, made orthogonal by Löwdin's method, and our own script averages over energy, so counts and shares are approximate.", "A shell's centre is the mean energy of the middle 80% of its filled states, over all its element's atoms, and its marks are the means around their 10% and 90% points. Its count includes its share of the bonds, so a formally empty shell has one too.", "What a shell has below the lowest energy that is counted, as in the 2s bands of N, O and F, is left out, so its count can be short.", "Energies are from the Fermi level, and states are counted down to −12 eV, or −17 for Sb 5s. A shell may have gaps between its marks, so its centre is a mean and needn't be a level. Weight in a distant band can pull a mark far out, and the centre too.", "The U lowers the filled states of the shell that it acts on and raises the empty ones, so these figures depend on its size.", "Densities of states are of both spins, and are converged to about 5%, except beside narrow peaks and in dips. Those at the Fermi level are averaged over about 0.1 eV, so beside a steep edge they take in its tail.", "The rest of the states lies in shells that aren't named, such as most elements' outer s, or in no orbital, as between the atoms. Most metals' empty p shells aren't projected on, so their neighbours' counts and shares take in part of that weight.", "These states are calculated without spin–orbit coupling, which would split Sb 5p.", "The remaining notes are on the crystal's structure and ground state.", "r²SCAN+U+rVV10 can choose the wrong magnetic order, or give one to a crystal that really has none.", "With a U, an order of the d orbitals can distort a crystal far more than it really does."], "caution": "The crystal's structure or ground state is in some doubt; see the notes after the results.", "structure": {"cell": {"a": 5.41, "b": 3.229, "c": 8.44, "beta": 91.14}, "sites": [["V", "2a", 0, 0, 0], ["Sb", "2c", 0, 0, 0.5], ["F", "4i", 0.3419, 0, 0.1158]], "relaxed_in": "r²SCAN+U+rVV10 (U = 1 eV on V)", "starting_structure": "a calculated one from the Alexandria database"}, "values": {"filled_shells": {"V 3d": {"electrons_per_atom": 3.4, "centre_eV": -1.74, "lower_mark_eV": -7.6, "upper_mark_eV": -0.8}, "Sb 5s": {"electrons_per_atom": 1.9, "centre_eV": -8.83, "lower_mark_eV": -11.5, "upper_mark_eV": -4.1}, "Sb 5p": {"electrons_per_atom": 3.1, "centre_eV": -2.48, "lower_mark_eV": -7.7, "upper_mark_eV": -0.4}, "F 2p": {"electrons_per_atom": 5.6, "centre_eV": -7.31, "lower_mark_eV": -8.3, "upper_mark_eV": -6.4}}, "states_at_the_fermi_level_per_eV_per_atom": 0.22, "mean_states_per_eV_per_atom_in_ranges_from_the_fermi_level": {"−1.5 to 0 eV": 0.69, "−0.3 to 0 eV": 0.25, "0 to 0.3 eV": 0.25, "0 to 1.5 eV": 0.21}, "shares_at_the_fermi_level_percent": {"Sb 5p": 88, "Sb 5s": 4, "V 3d": 4, "F 2p": 1, "the rest": 3}, "states_at_the_fermi_level_per_eV_per_atom_of_its_element": {"V 3d": 0.033, "Sb 5s": 0.038, "Sb 5p": 0.78, "F 2p": 0.003}}, "ground_state": {"method": "r²SCAN+U+rVV10", "program": "our DFT code", "energy_above_hull_meV_per_atom": 294, "magnetic_order": "antiferromagnetic"}, "notes_on_the_results": {"notes": ["Within 1.5 eV of the Fermi level the density of states, per eV and atom and averaged over about 0.1 eV, is highest (2.41) at −1.05 eV. It stays above half of that from −1.18 to −0.88 eV. Within 1.5 eV of the Fermi level it is lowest (0.10) at +1.35 eV.", "The remaining notes are on the crystal's structure and ground state.", "The crystal's relaxation began in space group R-3m with 4 atoms in the primitive cell, and didn't keep that symmetry.", "The electrons with a U may settle in several states, and this is the lowest that a search found in this cell.", "The crystal comes out as a metal with its U, which suits insulators: a U favours moments, and an order of charges or orbitals that would open a gap can be missed."]}, "run_times": {"this_property": ["Our DFT code, r²SCAN+U+rVV10 single point with density of states (8 atoms, 847 k-points, 5,733-point k-mesh for the density of states, spin-polarised): 2.4 min on 16 vCPUs (AMD EPYC)."]}}